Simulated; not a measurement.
{"formula": "CsLiUI6", "space_group": "P-31c", "property": "Bader charges", "method": {"name": "r²SCAN+U (U = 1 eV on uranium), with Bader's analysis of the density", "program": "our DFT code", "known_error": "In our tests on over 100 crystals, our DFT code's and VASP's mean charges of an element differed by 0.01 e in the median, and by about 0.3 e at most, in perchlorates, where our DFT code's match a calculation with all the electrons."}, "notes": ["A Bader charge is not an oxidation state: in a salt it's usually smaller, and in an alloy it also counts how the atoms share the space.", "Our own script averages the atoms' charges, and gives any maximum of the density on a bond between two like atoms of a non-metal or metalloid to those atoms.", "The values leave out spin–orbit coupling.", "The remaining notes are on the crystal's structure and ground state.", "The ground state's moments on uranium are the spins alone, without the orbital moments that spin–orbit coupling brings. The real moments on uranium, and their order, may be quite different, or they may vanish.", "In our tests on UO₂, CeO₂ and CeF₃, the gap in r²SCAN+U was about 1 to 3 eV too narrow (against the measured gaps in Chen and Kaltsoyannis, J. Phys. Chem. C 126, 11426, 2022; Lukens et al., Chemical Science, 2023; and Itoh et al., Journal of Luminescence, 2009).", "With spin–orbit coupling a gap in r²SCAN+U is usually too narrow, so it needn't be nearer the real one than the gap without.", "r²SCAN+U can choose the wrong magnetic order, or give one to a crystal that really has none."], "caution": "The crystal's structure or ground state is in some doubt; see the notes after the results.", "values": {"mean_charges_e": {"Cs": 0.87, "Li": 0.91, "U": 2.05, "I": -0.64}, "mean_basin_volumes_Å3": {"Cs": 41.6, "Li": 4.4, "U": 22.0, "I": 54.6}}, "structure": {"cell": {"a": 7.712, "c": 17.81}, "sites": [["Cs", "2b", 0, 0, 0], ["Li", "2c", "1/3", "2/3", 0.25], ["U", "2d", "2/3", "1/3", 0.25], ["I", "12i", 0.0007, 0.3606, 0.6516]], "relaxed_in": "r²SCAN+U (U = 1 eV on uranium)", "starting_structure": "a calculated one from the Alexandria database"}, "ground_state": {"method": "r²SCAN+U", "program": "our DFT code", "energy_above_hull_meV_per_atom": 37, "magnetic_order": "antiferromagnetic", "kind_of_order_is_decided_in_this_method": false}, "notes_on_the_results": {"notes": ["The basins leave out 14% of the cell, where the density is under 0.001 electrons per bohr³.", "The remaining notes are on the crystal's structure and ground state.", "The magnetic order is undecided, since the lowest states are too close to rank with confidence. The spins lie 7.7 Å or more apart and hardly couple, so they would be paramagnetic at all but the lowest temperatures.", "The ground state's band edges weren't searched for again with spin–orbit coupling, so its gap with that may be too wide."]}, "run_times": {"this_property": ["Our DFT code, r²SCAN+U single point with Bader charges (36 atoms, 54 k-points, spin-polarised): 3.6 min on 32 vCPUs (Intel Xeon)."]}}